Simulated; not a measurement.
{"formula": "CsLaSeS", "space_group": "R3m", "property": "relaxed structure and formation energy", "method": {"name": "r²SCAN+rVV10", "program": "dft"}, "notes": ["A learned potential took the relaxation's first steps, and DFT finished it. No distortion of lower symmetry was looked for, except any that an order of spins or orbitals brings, so the crystal may be unstable against one.", "The hull is built from a list of measured and predicted phases of these elements, in the same method. Most of those were relaxed by a learned potential and then loosely by DFT, which in a few left the potential's cell as it was.", "Our list of phases has no other structure of this formula, so none was compared.", "The gap in r²SCAN+rVV10 is typically 20 to 30% too narrow, by our tests."], "values": {"formation_energy_eV_per_atom": -2.141, "energy_above_hull_meV_per_atom": 5, "cohesive_energy_eV_per_atom": 4.84, "band_gap_eV": 2.54, "gap_is_direct": false, "least_direct_gap_eV": 2.8, "density_g_per_cm3": 4.68, "volume_Å3_per_atom": 33.97, "magnetic_order": "none", "dimensions_of_bonding": 3, "is_polar": true, "nearest_neighbours_Å": {"La–S": 2.92, "La–Se": 3.02, "Cs–S": 3.56}, "neighbours": {"Cs": "3 S at 3.56 Å and 3 Se at 3.59 Å [CsS₃Se₃ octahedron, angles 75 to 104°]", "La": "3 S at 2.92 Å and 3 Se at 3.02 Å [LaS₃Se₃ octahedron, angles 85 to 97°]", "Se": "3 La at 3.02 Å and 3 Cs at 3.59 Å", "S": "3 La at 2.92 Å and 3 Cs at 3.56 Å"}, "lowest_mixture_of_other_formulas": [{"formula": "CsLaSe2", "space_group": "R-3m", "share_of_atoms": 0.5, "formation_energy_eV_per_atom": -2.095, "structure_is_by_analogy": true}, {"formula": "CsLaS2", "space_group": "P6_3/mmc", "share_of_atoms": 0.5, "formation_energy_eV_per_atom": -2.196, "structure_is_by_analogy": true}], "energy_above_that_mixture_meV_per_atom": 5}, "structure": {"cell": {"a": 4.38, "c": 24.534}, "sites": [["Cs", "3a", 0, 0, 0], ["La", "3a", 0, 0, 0.4954], ["Se", "3a", 0, 0, 0.2296], ["S", "3a", 0, 0, 0.7688]], "relaxed_in": "r²SCAN+rVV10", "before_relaxation": {"source": "a calculated one from the Open Quantum Materials Database", "space_group": "R3m", "cell": {"a": 4.415, "c": 24.672}, "sites": [["Cs", "3a", 0, 0, 0], ["La", "3a", 0, 0, 0.4956], ["Se", "3a", 0, 0, 0.2296], ["S", "3a", 0, 0, 0.7703]]}}, "notes_on_the_results": {"notes": ["Through its 3 Se and 3 S, La shares edges with 6 La. That count leaves out Cs.", "The formation energy is relative to bcc Cs, double hcp La, trigonal Se and orthorhombic S₈.", "The relaxed crystal is itself among the listed phases, one from OQMD.", "No moments survive from a start with parallel spins.", "The band gap is indirect, from Γ to the zone-boundary point k = (0, 0.5, 1). The least direct gap lies at the zone-boundary point k = (0, 0.5, 1). Here k is in the reciprocal axes of the conventional cell."], "on_the_method": {"known_error": "On compounds with a large volume per atom in our tests, it missed measured formation enthalpies by 0.06 eV per atom and volumes by 1.7% on average. Its competing phases and elements may have used any of our builds. Put on one zero, their energies agreed within 0.13 meV per atom in nine of ten, but about one magnetic run in fifty ended in another state."}}, "run_times": {"relaxation_and_ground_state": ["The learned potential PET-MAD, first guess at the structure, which DFT may not use (4 atoms): 11 s on 4 vCPUs (AMD EPYC).", "r²SCAN+rVV10 single point, 2 runs (4 atoms): 7 s (81 k-points, spin-polarised) and 9 s (338 k-points) on 4 vCPUs (Intel Xeon).", "r²SCAN+rVV10 relaxation (4 atoms, 81 k-points, 5 steps): 10 s on 4 vCPUs (Intel Xeon).", "r²SCAN+rVV10 single point with band energies, 2 runs (4 atoms, 81 k-points): 6 s (bands at 8 k-points) and 9 s (bands at 51 k-points) on 4 vCPUs (Intel Xeon).", "Together these used 3.5 vCPU-minutes."]}}